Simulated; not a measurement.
{"formula": "Ru3Sn7", "space_group": "Im-3m", "property": "core-level shift in X-ray photoemission", "of": {"line": "Sn 3d", "reference": "white tin, in space group 141"}, "method": {"name": "r²SCAN without spin–orbit coupling, with a core electron lifted to the Fermi level on one atom in a supercell of 40 atoms, and the valence electrons relaxed (ΔSCF). Our own script subtracts the reference crystal's result", "program": "VASP 6.6.1", "known_error": "In our tests on 43 lines of metals it missed the measured shifts by 0.3 eV on average, and Pd's and Pt's in intermetallics were about 0.6 too high."}, "notes": ["The sites of Sn are numbered as the structure lists them, and a value without a site is the mean over its atoms.", "A positive shift is a higher binding energy than the reference's. The initial-state part is from the level's depth in the ground state, and the screening part is positive where the hole is screened less well than in the reference. Satellites, vibrations and surfaces are left out.", "The level's depth is from the crystal's own cell, and the screening part from two runs of the supercell with the same settings, with the hole and without. There the hole's atom is a species of its own, and the others may have softer PAW files.", "The reference was calculated at its measured structure."], "values": {"binding_energy_from_the_fermi_level_eV": 484.69, "binding_energy_shift_eV": -0.21, "initial_state_part_eV": -0.4, "screening_part_eV": 0.19, "binding_energy_from_the_fermi_level_by_site_eV": {"Sn1": 484.75, "Sn2": 484.65}, "binding_energy_shift_by_site_eV": {"Sn1": -0.15, "Sn2": -0.25}, "initial_state_part_by_site_eV": {"Sn1": -0.28, "Sn2": -0.49}, "screening_part_by_site_eV": {"Sn1": 0.13, "Sn2": 0.24}, "counted_from": "the Fermi level", "reference_counted_from": "the Fermi level"}, "structure": {"cell": {"a": 9.397}, "sites": [["Ru", "12e", 0.345, 0, 0], ["Sn", "12d", 0.25, 0, 0.5], ["Sn", "16f", 0.1606, 0.1606, 0.1606]], "relaxed_in": "r²SCAN", "starting_structure": "a measured one from the Crystallography Open Database"}, "ground_state": {"method": "r²SCAN", "program": "our DFT code", "energy_above_hull_meV_per_atom": 0, "magnetic_order": "none"}, "run_times": {"this_property": ["VASP, r²SCAN ground state with its core levels, 2 runs: 51 s (2 atoms, 4,320 k-points) and 4.5 min (20 atoms, 6×6×6 k-mesh) on 16 vCPUs (AMD EPYC).", "VASP, r²SCAN ΔSCF core-level binding energy from a ground state and a core-hole run, 3 runs: from 2.8 min (32 atoms, 3×3×3 k-mesh) to 5.8 min (40 atoms, 32 k-points) on 16 vCPUs (AMD EPYC), summing to 13 min.", "Together these used 4.8 vCPU-hours.", "Its runs, timed or not, include those on its reference."]}}